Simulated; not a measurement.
{"formula": "Co3Te4", "space_group": "Fd-3m", "property": "relaxed structure and formation energy", "method": {"name": "r²SCAN", "program": "dft", "known_error": "On magnetic metals in our tests, it missed measured formation enthalpies by 0.08 eV per atom and volumes by 2% on average. Its competing phases and elements may have used any of our builds. Put on one zero, their energies agreed within 0.13 meV per atom in nine of ten, but about one magnetic run in fifty ended in another state."}, "notes": ["A learned potential took the relaxation's first steps, and DFT finished it. No distortion of lower symmetry was looked for, except any that an order of spins or orbitals brings, so the crystal may be unstable against one.", "The values with spin–orbit coupling rest on a further run, with no atom moved and the spins started along c. All the others leave it out.", "The hull is built from a list of measured and predicted phases of these elements, in the same method. Most of those were relaxed by a learned potential and then loosely by DFT, which in a few left the potential's cell as it was.", "In our tests the cohesive energies of 22 transition metals missed by 0.4 eV per atom on average, and a compound carries its elements' errors in proportion.", "A label such as Co1 counts that element's sites, in the structure's order.", "The formation energy is relative to ferromagnetic fcc Co (lower in r²SCAN than its usual form) and trigonal Te.", "r²SCAN can give a metal moments that are too large, or that the real one lacks, and can choose the wrong order.", "r²SCAN puts the magnetic metals Cr, Fe and Co too low in energy beside many of their compounds, so this crystal's energy above the hull may be too high."], "caution": "Some of these results are doubtful; see the notes after them.", "structure": {"origin_choice": 2, "cell": {"a": 10.703}, "sites": [["Co", "8a", 0.125, 0.125, 0.125], ["Co", "16d", 0.5, 0.5, 0.5], ["Te", "32e", 0.2614, 0.2614, 0.2614]], "relaxed_in": "r²SCAN", "before_relaxation": {"source": "a calculated one from the Alexandria database", "space_group": "Fd-3m", "origin_choice": 2, "cell": {"a": 10.557}, "sites": [["Co", "8a", 0.125, 0.125, 0.125], ["Co", "16d", 0.5, 0.5, 0.5], ["Te", "32e", 0.2574, 0.2574, 0.2574]]}}, "values": {"formation_energy_eV_per_atom": -0.085, "energy_above_hull_meV_per_atom": 58, "cohesive_energy_eV_per_atom": 3.41, "band_gap_eV": 0.0, "states_at_fermi_level_per_eV_per_atom": 0.25, "unenhanced_sommerfeld_coefficient_mJ_per_K2_per_mol_of_atoms": 0.6, "density_g_per_cm3": 7.45, "volume_Å3_per_atom": 21.9, "magnetic_order": "antiferromagnetic", "kind_of_order_is_decided_in_this_method": true, "net_moment_μB_per_formula_unit": 0.0, "formation_energy_with_spin_orbit_eV_per_atom": -0.079, "band_gap_with_spin_orbit_eV": 0.0, "states_at_fermi_level_with_spin_orbit_per_eV_per_atom": 0.3, "dimensions_of_bonding": 3, "is_polar": false, "nearest_neighbours_Å": {"Co–Te": 2.53}, "neighbours": {"Co1": "4 Te at 2.53 Å [CoTe₄ tetrahedron]", "Co2": "6 Te at 2.56 Å [CoTe₆ octahedron, angles 84 to 96°]", "Te": "4 Co (1 at 2.53 and 3 at 2.56 Å)"}, "shortest_distances_of_other_pairs_Å": {"Co–Co": 3.78}, "lowest_mixture_of_other_formulas": [{"formula": "CoTe2", "space_group": "Pnnm", "share_of_atoms": 0.857, "formation_energy_eV_per_atom": -0.167, "structure_is_from": "the Materials Project"}, {"formula": "Co", "share_of_atoms": 0.143}], "energy_above_that_mixture_meV_per_atom": 58}, "notes_on_the_results": {"notes": ["The states at the Fermi level are averaged over about 0.1 eV. Its bands overlap so little that this average may be what gives it most of them, so they and the Sommerfeld coefficient are only rough.", "Through its 4 Te, Co1 shares corners with 12 Co (Co–Te–Co 121°). Through its 6 Te, Co2 shares edges with 6 Co, and corners with 6 Co (Co–Te–Co 121°).", "Another structure of this formula, one built by analogy with a form of Ni₃Te₄, in space group C2/m, lies 6 meV per atom below the crystal. That structure has a formation energy of −0.091 eV per atom and 20.4 Å³ per atom, and is listed with 7 atoms in its primitive cell. On its own mesh of k-points, that structure's gap is zero in r²SCAN (a full calculation may find another magnetic order, and a gap that differs by about 1 eV).", "The relaxed crystal is itself among the listed phases, one built by analogy with a form of Co₃Se₄.", "Any gap is under 0.05 eV, as the valence and conduction bands touch or nearly do.", "With spin–orbit coupling it has no gap, as the valence and conduction bands overlap by at least 0.13 eV. Without it there is none, as they touch."]}, "run_times": {"relaxation_and_ground_state": ["The learned potential PET-OMat, first guess at the structure, which DFT may not use (14 atoms): 5 s on 4 vCPUs (AMD EPYC).", "r²SCAN single point, 19 runs (14 atoms): from 17 s (5×5×5 k-mesh, light settings) to 61 s (5×5×5 k-mesh, spin-polarised, light settings) on 4 vCPUs (Intel Xeon), summing to 11 min.", "r²SCAN single point, 7 runs (spin-polarised): from 18 s (14 atoms, 7×7×7 k-mesh) to 75 s (28 atoms, 64 k-points, light settings) on 16 vCPUs (Intel Xeon), summing to 3.9 min.", "r²SCAN relaxation, 7 runs (spin-polarised): from 14 s (14 atoms, 5×5×5 k-mesh, 4 steps) to 98 s (28 atoms, 64 k-points, 5 steps) on 16 vCPUs, summing to 4.9 min.", "r²SCAN single point with band energies, 2 runs (14 atoms, 5×5×5 k-mesh, spin-polarised): 25 s (bands at 34 k-points) and 68 s (bands at 111 k-points) on 16 vCPUs (Intel Xeon).", "r²SCAN single point with band energies (14 atoms, 5×5×5 k-mesh, bands at 10 k-points, spin-polarised): 55 s on 4 vCPUs (Intel Xeon).", "r²SCAN single point with density of states (14 atoms, 4×4×4 k-mesh, 8×8×8 k-mesh for the density of states, spin-polarised): 11 s on 16 vCPUs (Intel Xeon).", "r²SCAN+SOC single point with density of states (14 atoms, 4×4×4 k-mesh, 8×8×8 k-mesh for the density of states): 65 s on 16 vCPUs (Intel Xeon).", "r²SCAN+SOC single point with band energies (14 atoms, 4×4×4 k-mesh, bands at 9 k-points): 22 s on 16 vCPUs (AMD EPYC).", "Together these used 4.0 vCPU-hours."]}}